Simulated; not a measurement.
{"formula": "TlInPo2", "space_group": "I4/mcm", "property": "Bader charges", "method": {"name": "r²SCAN+rVV10, with Bader's analysis of the density", "program": "our DFT code", "known_error": "In our tests on over 100 crystals, our DFT code's and VASP's mean charges of an element differed by 0.01 e in the median, and by about 0.3 e at most, in perchlorates, where our DFT code's match a calculation with all the electrons."}, "notes": ["A Bader charge is not an oxidation state: in a salt it's usually smaller, and in an alloy it also counts how the atoms share the space.", "Our own script averages the atoms' charges, and gives any maximum of the density on a bond between two like atoms of a non-metal or metalloid to those atoms.", "The values leave out spin–orbit coupling.", "The remaining notes are on the crystal's structure and ground state.", "Rough estimates, from structures that learned potentials relaxed, put some other structures of this formula higher, and DFT didn't calculate them.", "Nearly all the compounds of Po from which the hull is built are copies of like elements' compounds, so a missing competing phase is likelier than usual.", "The ground state's two gaps alone don't show whether spin–orbit coupling has inverted the bands.", "Without spin–orbit coupling, the gap in r²SCAN+rVV10 of a compound of Pb, Bi or Po can be far wider than the real one, as it is in PbTe and Bi₂Te₃.", "With spin–orbit coupling a gap in r²SCAN+rVV10 is usually too narrow, unless the bands are inverted, so it needn't be nearer the real one than the gap without."], "values": {"mean_charges_e": {"Tl": 0.42, "In": 0.64, "Po": -0.53}, "mean_basin_volumes_Å3": {"Tl": 30.5, "In": 24.1, "Po": 41.7}}, "structure": {"cell": {"a": 8.677, "c": 7.33}, "sites": [["Tl", "4a", 0, 0, 0.25], ["In", "4b", 0, 0.5, 0.25], ["Po", "8h", 0.1855, 0.6855, 0]], "relaxed_in": "r²SCAN+rVV10", "starting_structure": "a guess, made by putting other elements into another crystal's structure, with its cell estimated from like compounds, by learned potentials and a fit to DFT's volumes"}, "ground_state": {"method": "r²SCAN+rVV10", "program": "our DFT code", "energy_above_hull_meV_per_atom": 0, "magnetic_order": "none"}, "run_times": {"this_property": ["Our DFT code, r²SCAN+rVV10 single point with Bader charges (8 atoms, 144 k-points): 27 s on 4 vCPUs (Intel Xeon)."]}}